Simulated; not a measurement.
{"formula": "Mn2C", "space_group": "P-31m", "property": "optical response and colour of a metal", "method": {"name": "r²SCAN", "program": "dft", "known_error": "In our tests on 21 metals, its reflectance near 633 nm missed the measured one by 4 percentage points in the median, but by 19 to 28 in copper, TiN and AuAl₂, and in an earlier test by 38 in VN."}, "notes": ["The spectrum is that of independent particles, without local fields or spin–orbit coupling. The free electrons' damping isn't calculated, but taken as 0.1 eV. The transitions between bands are smeared by 0.1 eV, and their lifetimes, which would smooth peaks and dips, are left out.", "A reflectance is a flat surface's at normal incidence, and the colour is that of its mirror reflection in daylight. They and ε are means over polarisations. The film is free-standing and has that mean ε, and the sunlight is AM1.5G. The sphere is far smaller than the wavelength, and a value for a range is a mean over photon energy.", "These are the figures of the magnetic order that is given, and can change much with that order. The plasma energy and colour can be far off if the moments are false.", "The lowest plasmon is taken as the first energy at which ε₁ rises through zero with an ε₂ under 2, or under 5 if that zero is sharp. The strongest peak of energy loss can lie far higher. Over 8 eV ε₁ often grazes zero, so the plasmon can be many eV wide, and another zero could have counted. Its energy hasn't been tested against measurement.", "The remaining notes are on the crystal's structure and ground state.", "r²SCAN can give a metal moments that are too large, or that the real one lacks, and can choose the wrong order."], "caution": "The crystal's structure or ground state is in some doubt; see the notes after the results.", "structure": {"cell": {"a": 4.908, "c": 4.482}, "sites": [["Mn", "6k", 0.3359, 0, 0.2495], ["C", "1a", 0, 0, 0], ["C", "2d", "1/3", "2/3", 0.5]], "relaxed_in": "r²SCAN", "starting_structure": "a calculated one from the Open Quantum Materials Database"}, "values": {"unscreened_plasma_energy_of_free_electrons_eV": 3.45, "least_unscreened_plasma_energy_over_polarisations_eV": 3.2, "polarisation_of_plasmon_and_onset": "along c", "lowest_plasmon_eV": 12.7, "interband_onset_eV": null, "reflectance_percent": {"450 nm": 46, "550 nm": 47, "633 nm": 53, "650 nm": 54}, "permittivity_at_633_nm": {"ε1": 0.23, "ε2": 19}, "interband_ε2": {"0.5 eV": 66, "0.75 eV": 35, "1 eV": 27, "1.25 eV": 23, "1.5 eV": 22, "2 eV": 18, "3 eV": 13, "5 eV": 9.1}, "colour_CIELAB": {"L*": 75, "a*": 2, "b*": 2, "C*": 3}, "sunlight_absorbed_by_an_opaque_piece_percent": 46, "daylight_through_a_10_nm_film_percent": 27, "width_of_hyperbolic_range_eV": 0.0, "absorption_of_a_small_sphere_in_water_um2_per_um3": {"400 to 700 nm": 15, "700 to 1350 nm": 5.8}, "mean_interband_ε2_from_800_to_2500_nm": 31}, "ground_state": {"method": "r²SCAN", "program": "dft", "energy_above_hull_meV_per_atom": 37, "magnetic_order": "ferromagnetic"}, "notes_on_the_results": {"notes": ["The free electrons' plasma energy is 3.45 eV (3.2 across c and 3.9 along c). The plasmon is given for light polarised along c, where the crystal conducts best. That polarisation's ε₁ first rises through zero at 1.27 eV, but with an ε₂ of 21 that is too damped to count as a plasmon. The lowest zero that is sharp, or has little loss, is the plasmon at 12.70 eV.", "For light polarised along c, the ε₂ of the transitions between bands is already over 1 at 0.3 eV, the lowest energy that is looked at, so no onset is given. A clear window, in which it stays under 1 just above the plasmon, is looked for only where the plasmon lies under 5 eV.", "At 633 nm, by axis, ε is −0.20 + 17i across c and 1.1 + 24i along c. Depending on the polarisation, it reflects 51% across c and 56% along c, a contrast of 4 points by the unrounded values.", "The absorption of a small sphere of it in water has no strong, clear peak between 0.5 and 5 eV, but rises to 49 μm² per μm³ by 5 eV. The sphere's plasmon needs ε₁ near −3.5 and a small ε₂.", "From 4.96 eV to 6.16 eV, ε₁ is negative for one polarisation and positive for another, and that is the widest of several such stretches. But to count as hyperbolic it has to be larger in size than ε₂ in both, and no such range is 0.05 eV wide. Within that stretch it comes nearest at 5.82 eV, where ε is 1.2 + 7.9i across c and −1.2 + 8.0i along c.", "The remaining notes are on the crystal's structure and ground state.", "The crystal lies 37 meV per atom above another structure of this formula, one built by analogy with a form of Fe₂C, in space group Pnnm."]}, "run_times": {"this_property": ["r²SCAN single point with independent-particle optics (9 atoms, 1,100 k-points, 122 bands, k·p interpolation between the k-points, spin-polarised): 56 s on 16 vCPUs (AMD EPYC)."]}}